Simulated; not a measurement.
{"property": "core-level binding energies and their shifts (XPS)", "surface": "TiN(111), with a full layer of NH in the places of the next N", "species": "HfI4 (hafnium tetraiodide), adsorbed whole. Its Hf is bonded to 3 N of the surface, in a hollow with no atom of the next layer beneath it. It accepts 10 hydrogen bonds.", "structure_from": "r²SCAN+rVV10 in our DFT code relaxed it, after a search with a learned potential. It's the lowest structure found in which the adsorbate stays whole, and its reactions, which may lead lower, weren't searched for. In that functional it lies at -1.91 eV from the clean slab and the free adsorbate.", "series": ["Core levels after adsorption of compounds of Hf on TiN(111), with a full layer of NH in the places of the next N, changing the ligands", "Core levels after adsorption of the compounds MI4 on TiN(111), with a full layer of NH in the places of the next N, changing the central atom M", "Core levels after adsorption of HfI4 on TiN(111), changing how the surface is ended"], "slab": "The slab was cut from the bulk crystal, with 7 atomic layers, of which 4 are Ti. The lowest 3 are held at the bulk's places. A held layer of O covers its back. Here its cell has 48 Ti, 48 N, 12 H, 12 O, Hf and 4 I in all, on 0.93 nm², which makes 1.08 of the added species per nm². The full, ordered layer is an idealised ending.", "definition": "A binding energy is the energy that takes one electron out of that atom's core shell, with the other electrons relaxed and the nuclei held, as in the main line of an X-ray photoelectron spectrum (XPS). It counts from the Fermi level. For a shift from a gas, the clean face's work function is added. A shift is this line less the other, so that a positive one is a higher binding energy. Its initial-state part is the change in the depth of the shell's Kohn–Sham level without a hole, and its final-state part is the rest, which is negative where the hole is better screened. Satellites, multiplets and vibrations are left out.", "method": "Plane-wave PAW DFT in VASP 6.6.1, in r²SCAN, RPBE and PBEsol, all on that one structure, with a cutoff of 450 eV, real-space projectors, Gaussian smearing of 0.15 eV, a shifted 3×3 mesh, and the Coulomb kernel cut off across the vacuum. The PAW files are Ti_sv, N_GW, H, O, Hf_sv_GW and I. Each energy is the difference of two self-consistent total energies, with and without the hole (ΔSCF). The hole is spherical and has no spin, and the rest of the core is frozen. The runs have no spin. The electron goes to the Fermi level. Our own classical correction, for a charge and its mirror image with the calculated dipole, takes out the repulsion of the hole's periodic images. Charges are Bader's, from critic2, and count the hole's own. They're only a rough guide to a shift, since a hole makes its atom's basin swell, and the border between two atoms of one element moves easily. So a species' gain of Bader electrons overstates what the hole draws from the slab, most of all where its atom is bonded to the surface. A bond here is a distance within about 0.4 Å of the sum of two covalent radii.", "scale": "The calculation gives only differences, so each functional is made to match one measured line of each element, which no shift depends on: Hf 4f7/2 at 14.2 eV from the Fermi level in hafnium (as given by the X-Ray Data Booklet); I 3d5/2 at 627.56 eV in HI gas (as given by Beach, 1985); N 1s at 405.52 eV in NH3 gas (as given by Jana and Herbert, 2023); Ti 2p3/2 at 453.8 eV from the Fermi level in titanium (as given by the X-Ray Data Booklet).", "known_errors": "Our lab check was on faces of metals, clean and with atoms or small molecules. r²SCAN missed 19 measured shifts of the substrate's own top atoms by 0.07 eV on average, or 20% of their mean size (RPBE by 0.06 eV and PBEsol by 0.06 eV), and by 0.1 at most, and had the right sign in 15 of the 15 of 0.2 eV or more. It missed 34 binding energies by 0.20 eV on average, or 0.05% (RPBE by 0.26 eV and PBEsol by 0.27 eV), and by 0.7 at most. In a change of those from one species or surface to another it missed by 0.29 eV, or 23% of the changes' mean size. That met our own marks. It had no case like this one, with such a species on this sort of substrate, so these values' errors may be larger. A transition metal's own line in a compound is less sure: r²SCAN missed 6 measured shifts of Ti, Cr, Fe and Co between gases by 0.45 eV on average, or 18% (HSE06 by 0.30 eV). The scale of Hf and Ti is set in a metallic crystal, and carries over to other materials less well. On such scales r²SCAN's binding energies of gases were off from measurements by -0.1 to +0.1 eV for Sn, -1.2 to -0.3 eV for Ti, -1.1 to -0.3 eV for Cr, +0.3 to +0.4 eV for Fe and +0.2 to +0.9 eV for Co (at most 0.3%), and no other element was tested. A distance between such a line and another element's has that error too, and shifts between like compounds should be surer. On the molecules by which we chose the PAW files, r²SCAN's shifts differed on average from those of all-electron PySCF, whose whole core relaxes, by 0.04 eV for Hf (2%; 3 molecules; 0.25 eV in the final-state part alone), 0.05 eV for I (1%; 3 molecules; 0.32 eV in the final-state part alone), 0.04 eV for N (1%; 8 molecules; 0.02 eV in the final-state part alone) and 0.09 eV for Ti (3%; 3 molecules; 0.10 eV in the final-state part alone). In tests on Al, Cu or Ru, a line moved by 0.02 eV on average and 0.07 at most with the holes twice as far apart, at the same coverage (6 holes, in PBEsol); by 0.01 eV on average and 0.02 at most with a finer k-mesh (6 holes, in PBEsol); by 0.04 eV on average and 0.14 at most with a cutoff of 600 eV and exact projectors (6 holes, in r²SCAN). At the top of a tall species the holes' distance moved one by 0.11 eV. No thicker slab of a metal was tested. No shift of a surface species from a free molecule was checked against measurements, and such a one also has the error of the face's vacuum level. The lines are for this coverage, and include the field of the species in the other cells. In three PBEsol tests outside metals, a quarter of the coverage moved a line by 0.14 to 0.37 eV, or 14 to 27% of the species' change to the vacuum level. A line also depends on its structure: bonds 0.02 Å shorter moved one molecule's Hf 4f by 0.22 eV.", "substrate": {"about": "Its own lines are of a hole in a supercell of 128 atoms of the bulk crystal, at the slab's calculated lattice. The scales' crystals have lattices of their own, so even a pure metal's line can differ a little from the one that sets its scale.", "binding_energy_eV": {"Ti 2p3/2": {"r²SCAN": 454.73, "RPBE": 454.75, "PBEsol": 454.76}, "N 1s": {"r²SCAN": 397.22, "RPBE": 397.22, "PBEsol": 397.43}}, "clean_face's_work_function_eV": {"r²SCAN": 2.43, "RPBE": 2.39, "PBEsol": 2.54}, "work_function_with_the_species_in_r²SCAN_eV": 5.86}, "lines": [{"line": "Hf 4f7/2", "atom": "Hf1", "which_is": "Hf in HfI4, bonded to 4 I, and to 3 N of the surface", "atoms_like_it_with_itself": 1, "bond_lengths_ang": {"I": [2.93, 2.97, 2.97, 3.03], "surface N": [2.24, 2.34, 2.34]}, "height_over_the_clean_face's_outermost_heavy_atom_ang": 1.7, "binding_energy_eV": {"r²SCAN": 16.57, "RPBE": 16.29, "PBEsol": 16.21}, "shifts": [{"from": "free HfI4's Hf bonded to 4 I", "eV": {"r²SCAN": -4.29, "RPBE": -4.24, "PBEsol": -4.21}, "initial-state_part_in_r²SCAN_eV": -2.47, "final-state_part_in_r²SCAN_eV": -1.82}], "in_r²SCAN": {"bader_charge_without_and_with_the_hole_e": [2.22, 1.96], "species'_gain_of_bader_electrons_with_the_hole": 0.9, "correction_for_the_hole's_images_already_included_eV": -0.01}}, {"line": "I 3d5/2", "atom": "I2", "which_is": "I in HfI4, bonded to Hf", "atoms_like_it_with_itself": 4, "bond_lengths_ang": {"Hf": [2.93]}, "hydrogen_bonds": ["accepted from N, 2.32 Å from the H"], "height_over_the_clean_face's_outermost_heavy_atom_ang": 3.1, "binding_energy_eV": {"r²SCAN": 618.6, "RPBE": 618.65, "PBEsol": 618.68}, "shifts": [{"from": "free HfI4's I bonded to Hf", "eV": {"r²SCAN": -5.27, "RPBE": -5.19, "PBEsol": -5.1}, "initial-state_part_in_r²SCAN_eV": -3.59, "final-state_part_in_r²SCAN_eV": -1.68}], "in_r²SCAN": {"bader_charge_without_and_with_the_hole_e": [-0.55, 0.04], "species'_gain_of_bader_electrons_with_the_hole": 0.53, "range_of_the_like_atoms'_initial-state_shifts_from_this_one_eV": [0.0, 0.08], "correction_for_the_hole's_images_already_included_eV": -0.09}}, {"line": "N 1s", "atom": "N3", "which_is": "surface N bonded to H and 3 Ti, and to Hf of the species", "atoms_like_it_with_itself": 3, "bond_lengths_ang": {"H": [1.03], "Ti": [2.06, 2.08, 2.19], "species Hf": [2.34]}, "hydrogen_bonds": ["donated to I, 2.58 Å from the H"], "height_over_the_clean_face's_outermost_heavy_atom_ang": 0.1, "binding_energy_eV": {"r²SCAN": 396.88, "RPBE": 396.84, "PBEsol": 397.01}, "shifts": [{"from": "the substrate's own line", "eV": {"r²SCAN": -0.34, "RPBE": -0.38, "PBEsol": -0.42}, "initial-state_part_in_r²SCAN_eV": -0.77, "final-state_part_in_r²SCAN_eV": 0.43}], "in_r²SCAN": {"bader_charge_without_and_with_the_hole_e": [-1.6, -1.42], "correction_for_the_hole's_images_already_included_eV": -0.01}}], "agreement_of_the_functionals": {"shifts_whose_sign_they_agree_on": 3, "shifts_whose_sign_they_disagree_on": 0, "their_mean_span": "0.11 eV, or 3% of the shifts' mean size"}, "clean_face's_top_atoms'_binding_energies_in_r²SCAN_eV": ["N bonded to H and 3 Ti, 0.0 Å deep: 396.56", "N bonded to 6 Ti, 2.3 Å deep: 397.12"], "structure": {"about": "In Å, with z along the outward normal. The atoms with lines are numbered, and the rest of the species and the slab's nearest atoms follow.", "cell_ang": [[10.347, 0.0, 0.0], [-5.174, 8.961, 0.0], [0.0, 0.0, 23.0]], "atoms": ["Hf1 0.00 0.00 0.00", "I2 -1.29 -2.23 1.39", "N3 -1.70 -0.11 -1.60", "I 2.34 -1.27 1.32", "I 1.34 2.32 1.42", "I -2.27 1.39 1.32", "H -2.36 -0.06 -0.81", "Ti -0.93 -1.61 -2.79", "Ti -0.94 1.41 -2.80", "Ti -3.52 -0.10 -2.82", "N 0.76 1.33 -1.63", "H 1.11 1.94 -0.86", "H -1.77 -3.06 -0.73", "N 0.75 -1.52 -1.60", "H 1.13 -2.07 -0.81", "H 3.36 -0.18 -0.71", "H -1.84 2.82 -0.71", "H 3.35 -3.04 -0.71", "H -4.31 1.38 -0.71", "N -0.06 -0.11 -4.00", "H 3.30 2.88 -0.71", "H 0.84 4.30 -0.71", "N -2.64 -1.60 -4.02", "N -2.64 1.40 -4.03", "N -1.80 -3.11 -1.76", "N -1.79 2.90 -1.74", "N -4.36 -1.59 -1.72", "N -4.36 1.39 -1.73", "H -4.38 -1.61 -0.70", "Ti 1.69 -0.10 -2.80"]}, "run_times": ["the ground state of a slab in VASP, in PBEsol and then RPBE and then r²SCAN (125 atoms): 6,575 s on 16 vCPUs (AMD EPYC).", "a core hole of a slab in VASP, in PBEsol and then RPBE and then r²SCAN, 3 runs (125 atoms): 2,753 to 3,766 s each on 16 vCPUs (Intel Xeon)."]}